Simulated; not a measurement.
{"formula": "ZrFe5", "space_group": "P6/mmm", "property": "orbital make-up of the electronic states", "method": {"name": "r²SCAN, with Löwdin's projections of the states", "program": "our DFT code", "known_error": "In our tests on 61 crystals, our DFT code and VASP agreed within 0.05 eV on a centre and 1 point on a share nine times in ten, but another choice of orbitals often changes a share by 10 to 60% of itself, and typically moves a centre by 0.1 eV, or by 0.3 for an early metal's d and 0.7 for a metal's p."}, "notes": ["Our DFT code projects the states on free atoms' orbitals, made orthogonal by Löwdin's method, and our own script averages over energy, so counts and shares are approximate.", "A shell's centre is the mean energy of the middle 80% of its filled states, over all its element's atoms, and its marks are the means around their 10% and 90% points. Its count includes its share of the bonds, so a formally empty shell has one too.", "Energies are from the Fermi level, and states are counted down to −12 eV, or −17 for Zr 4d. A shell may have gaps between its marks, so its centre is a mean and needn't be a level. Weight in a distant band can pull a mark far out, and the centre too.", "Densities of states are of both spins, and are converged to about 5%, except beside narrow peaks and in dips. Those at the Fermi level are averaged over about 0.1 eV, so beside a steep edge they take in its tail.", "The rest of the states lies in shells that aren't named, such as most elements' outer s, or in no orbital, as between the atoms. Most metals' empty p shells aren't projected on, so their neighbours' counts and shares take in part of that weight.", "The remaining notes are on the crystal's structure and ground state.", "r²SCAN puts the magnetic metals Cr, Fe and Co too low in energy beside many of their compounds, so one that has been made can seem unstable, most of all where that element is among its competing phases.", "r²SCAN can give a metal moments that are too large, or that the real one lacks, and can choose the wrong order."], "structure": {"cell": {"a": 4.912, "c": 3.983}, "sites": [["Zr", "1a", 0, 0, 0], ["Fe", "2c", "1/3", "2/3", 0], ["Fe", "3g", 0.5, 0, 0.5]], "relaxed_in": "r²SCAN", "starting_structure": "a calculated one from the Alexandria database"}, "values": {"filled_shells": {"Zr 4d": {"electrons_per_atom": 3.1, "centre_eV": -2.33, "lower_mark_eV": -4.6, "upper_mark_eV": -0.7}, "Fe 3d": {"electrons_per_atom": 6.8, "centre_eV": -2.44, "lower_mark_eV": -4.3, "upper_mark_eV": -0.7}}, "states_at_the_fermi_level_per_eV_per_atom": 0.51, "mean_states_per_eV_per_atom_in_ranges_from_the_fermi_level": {"−1.5 to 0 eV": 1.25, "−0.3 to 0 eV": 0.61, "0 to 0.3 eV": 0.52, "0 to 1.5 eV": 0.75}, "shares_at_the_fermi_level_percent": {"Fe 3d": 64, "Zr 4d": 15, "the rest": 21}, "states_at_the_fermi_level_per_eV_per_atom_of_its_element": {"Zr 4d": 0.46, "Fe 3d": 0.39}}, "ground_state": {"method": "r²SCAN", "program": "our DFT code", "energy_above_hull_meV_per_atom": 88, "magnetic_order": "ferrimagnetic"}, "notes_on_the_results": {"notes": ["Within 1.5 eV of the Fermi level the density of states, per eV and atom and averaged over about 0.1 eV, is highest (1.80) at −1.10 eV. Within 1.5 eV of the Fermi level it is lowest (0.47) at +0.45 eV.", "The remaining notes are on the crystal's structure and ground state.", "The crystal lies 88 meV per atom above another structure of this formula, one built by analogy with a form of ZrNi₅, in space group F-43m."]}, "run_times": {"this_property": ["Our DFT code, r²SCAN single point with density of states (6 atoms, 576 k-points, 4,352-point k-mesh for the density of states, spin-polarised): 12 s on 16 vCPUs (AMD EPYC)."]}}